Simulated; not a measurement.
{"formula": "HgGaCl3", "space_group": "P2_1", "property": "orbital make-up of the electronic states", "method": {"name": "r²SCAN+rVV10, with Löwdin's projections of the states", "program": "our DFT code", "known_error": "In our tests on 61 crystals, our DFT code and VASP agreed within 0.05 eV on a centre and 1 point on a share nine times in ten, but another choice of orbitals often changes a share by 10 to 60% of itself, and typically moves a centre by 0.1 eV, or by 0.3 for an early metal's d and 0.7 for a metal's p."}, "notes": ["Our DFT code projects the states on free atoms' orbitals, made orthogonal by Löwdin's method, and our own script averages over energy, so counts and shares are approximate.", "A shell's centre is the mean energy of the middle 80% of its filled states, over all its element's atoms, and its marks are the means around their 10% and 90% points. Its count includes its share of the bonds, so a formally empty shell has one too.", "Energies are from the valence-band top, and states are counted down to −17 eV. A shell may have gaps between its marks, so its centre is a mean and needn't be a level. Weight in a distant band can pull a mark far out, and the centre too.", "The shares of the highest filled and the lowest empty state are means over any states that are degenerate with them. Those within 0.3 eV can differ, since a flatter band nearby can outweigh that state.", "The rest of the states lies in shells that aren't named, such as most elements' outer s, or in no orbital, as between the atoms. At the lowest empty state it is so large that the named shells are a poor description. Most metals' empty p shells aren't projected on, so their neighbours' counts and shares take in part of that weight.", "These states are calculated without spin–orbit coupling, which would split Hg 5d.", "The remaining notes are on the crystal's structure and ground state.", "The gap of a halide in r²SCAN+rVV10 is typically 25 to 35% too narrow, by our tests."], "caution": "The crystal's structure or ground state is in some doubt; see the notes after the results.", "values": {"filled_shells": {"Hg 5d": {"electrons_per_atom": 9.9, "centre_eV": -5.13, "lower_mark_eV": -5.9, "upper_mark_eV": -4.5}, "Ga 4s": {"electrons_per_atom": 1.1, "centre_eV": -6.52, "lower_mark_eV": -14.9, "upper_mark_eV": -1.5}, "Ga 4p": {"electrons_per_atom": 1.7, "centre_eV": null, "lower_mark_eV": null, "upper_mark_eV": -0.8}, "Cl 3p": {"electrons_per_atom": 5.4, "centre_eV": -2.05, "lower_mark_eV": -4.4, "upper_mark_eV": -0.7}}, "shares_within_0.3_eV_of_the_valence_band_top_percent": {"Cl 3p": 63, "Ga 4p": 9, "Ga 4s": 4, "Hg 5d": 1, "the rest": 23}, "shares_within_0.3_eV_of_the_conduction_band_bottom_percent": {"Ga 4s": 36, "Cl 3p": 18, "Ga 4p": 5, "Hg 5d": 2, "the rest": 39}, "shares_of_the_highest_filled_state_percent": {"Cl 3p": 61, "Ga 4p": 9, "Ga 4s": 5, "Hg 5d": 1, "the rest": 24}, "shares_of_the_lowest_empty_state_percent": {"Ga 4s": 37, "Cl 3p": 16, "Ga 4p": 4, "Hg 5d": 2, "the rest": 40}}, "structure": {"cell": {"a": 6.122, "b": 5.887, "c": 7.046, "beta": 95.16}, "sites": [["Hg", "2a", 0.2472, 0, 0.2765], ["Ga", "2a", 0.1359, 0.3709, 0.7842], ["Cl", "2a", 0.1565, 0.0057, 0.7303], ["Cl", "2a", 0.3299, 0.4502, 0.051], ["Cl", "2a", 0.3537, 0.5142, 0.5655]], "relaxed_in": "r²SCAN+rVV10", "starting_structure": "a calculated one from the Alexandria database"}, "ground_state": {"method": "r²SCAN+rVV10", "program": "our DFT code", "energy_above_hull_meV_per_atom": 7, "magnetic_order": "none"}, "notes_on_the_results": {"notes": ["Part of Ga 4p lies far down, among the s bands, which pull its lower mark down to −14.9 eV, and can pull its centre too, which comes out at −5.34 eV, so neither is given as a value.", "The remaining notes are on the crystal's structure and ground state.", "The crystal's relaxation moved far from the starting structure."]}, "run_times": {"this_property": ["Our DFT code, r²SCAN+rVV10 single point with density of states (10 atoms, 80 k-points, 720-point k-mesh for the density of states): 59 s on 16 vCPUs (Intel Xeon)."]}}